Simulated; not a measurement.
{"material": "amorphous Al₇₅Hf₂₅ oxynitride with 12% N", "nominal_atomic_percent": {"Al": 29.61, "Hf": 9.87, "N": 7.26, "O": 53.26}, "how_its_cells_were_made": "The learned potential PET-MAD-S 1.6 cooled 6 melts of about 99 atoms (starting temperature 3900 to 4400 K) at 85 to 96 K/ps, with its pressure corrected to DFT's, to 45% of their starting temperature, and then to 300 K in a few ps. VASP, in r²SCAN+rVV10 without spin, then relaxed each glass's atoms and volume at 0 K. Springs kept the hot anions from pairing. So fast a quench leaves more disorder than a real glass has, and the composition may really crystallise or unmix.", "cell": "Number 2 of 6. One cell's values scatter about the glass's.", "atoms_in_the_cell": {"Al": 29, "Hf": 9, "N": 7, "O": 51}, "structure": {"method": "A learned potential's quench, last relaxed in r²SCAN+rVV10 by our DFT code.", "cubic_cell_side_angstrom": 10.445, "positions_angstrom": {"Al": [[3.83, 9.02, 9.4], [5.79, 7.95, 7.39], [2.9, 3.25, 4.37], [7.91, 3.22, 7.08], [8.99, 7.61, 8.75], [6.27, 8.19, 4.35], [5.1, 1.3, 0.37], [9.67, 9.42, 10.43], [9.69, 4.2, 9.87], [4.36, 4.23, 0.37], [1.6, 5.9, 3.4], [4.52, 5.61, 3.39], [7.58, 5.98, 3.81], [0.42, 9.78, 4.93], [10.2, 1.97, 3.23], [9.71, 7.07, 1.32], [3.36, 6.42, 7.62], [4.83, 3.78, 6.35], [8.41, 6.87, 6.22], [7.21, 3.45, 10.01], [9.04, 1.61, 1.06], [6.8, 5.3, 8.35], [3.83, 0.65, 2.77], [5.68, 3.25, 3.31], [6.9, 0.87, 3.22], [0.86, 6.3, 6.5], [9.91, 4.39, 5.16], [9.54, 1.2, 6.28], [8.67, 4.26, 2.32]], "Hf": [[1.78, 1.65, 10.39], [6.03, 0.69, 6.01], [1.68, 6.54, 10.22], [2.0, 8.86, 2.01], [0.57, 9.7, 7.94], [3.23, 8.56, 5.05], [7.24, 0.19, 8.89], [1.87, 3.8, 7.86], [2.83, 1.02, 6.78]], "N": [[7.37, 6.97, 7.78], [7.72, 1.36, 7.26], [5.46, 1.42, 2.2], [8.29, 4.16, 8.66], [8.61, 3.37, 0.75], [4.56, 4.12, 4.57], [4.41, 7.56, 8.46]], "O": [[6.53, 9.91, 4.23], [8.63, 7.82, 0.08], [9.91, 7.24, 7.09], [5.1, 10.19, 9.94], [8.93, 9.44, 8.62], [8.39, 5.33, 5.35], [0.39, 4.57, 6.72], [2.64, 0.32, 1.4], [3.07, 1.56, 4.0], [6.46, 1.91, 9.85], [10.2, 5.77, 0.01], [2.84, 8.19, 0.28], [1.12, 6.74, 1.86], [9.63, 9.8, 6.16], [1.7, 5.97, 8.24], [5.16, 7.79, 5.67], [0.45, 5.97, 4.74], [6.29, 9.62, 7.45], [2.69, 2.08, 8.54], [1.29, 8.69, 3.92], [6.4, 4.22, 6.96], [2.46, 7.05, 6.21], [3.74, 4.72, 7.4], [0.4, 8.09, 9.32], [8.39, 0.26, 0.24], [0.56, 1.22, 7.34], [3.75, 9.35, 3.2], [3.81, 2.52, 0.31], [9.87, 3.67, 3.48], [2.99, 5.14, 10.32], [6.48, 2.02, 4.53], [2.63, 9.96, 8.44], [7.17, 4.28, 3.2], [3.18, 6.77, 3.57], [0.15, 1.02, 4.58], [7.87, 7.62, 4.73], [1.77, 9.7, 6.1], [8.8, 6.06, 2.45], [0.32, 1.79, 1.56], [0.49, 0.22, 9.85], [2.31, 2.91, 6.05], [9.16, 2.89, 5.87], [0.73, 3.32, 9.58], [8.54, 1.3, 2.75], [2.03, 4.24, 3.27], [4.19, 10.18, 5.88], [5.96, 6.71, 3.39], [10.41, 8.89, 1.53], [5.88, 4.63, 9.83], [4.74, 2.03, 6.75], [4.84, 4.46, 2.04]]}}, "density": {"method": "The volume that VASP's r²SCAN+rVV10 gave after the learned potential's quench.", "known_error": "It was 4% from the measured density (root mean square) in 45 oxide glasses and dense films.", "g_per_cm3": 4.81}, "thermal_conductivity": {"method": "Calculated by the harmonic theory of Allen and Feldman, in r²SCAN+rVV10 without spin, by our plane-wave PAW DFT code. That relaxed the cell's atoms again at its volume, to 0.003 eV/Å, and found its force constants by perturbation theory, at 500 eV and Γ. They were interpolated to 4×4×4 wavevectors, with the long-ranged forces of the Born charges. A mode's diffusivity sums its couplings to the others by the heat flux, and we gave that sum's delta function a Gaussian's standard deviation of 1.5 meV, which is four spacings of the lower half of the modes. The modes have Bose–Einstein statistics, and the structure is frozen at every temperature. Anharmonicity, the long free paths of sound waves, any electrons' heat and a film's interfaces are left out.", "known_error": "It usually reads low, and it failed its check on films. For about 55 bulk oxide glasses at room temperature, it gave a median 0.8 of the measured value, and 0.65 to 1.1 for eight in ten. About a quarter of those were measured as diffusivities, which we multiplied by our own heat capacities. For 19 oxide and nitride films the median was 0.8 too, but that range was 0.5 to 1.6, and it predicted the changes between one laboratory's films no better than assuming none. In–Zn and In–Ga–Zn oxides read 0.45 to 0.75, and no oxide of Hf or Zr could be checked. Other temperatures are nearly unchecked, and the cold values can be much lower still, as Si₃N₄'s was at 100 K.", "at_300_k_w_per_m_k": 0.979, "along_x_y_and_z_at_300_k_w_per_m_k": [0.946, 1.01, 0.984], "by_temperature_w_per_m_k": {"100 K": 0.377, "150 K": 0.592, "200 K": 0.76, "250 K": 0.886, "300 K": 0.979, "400 K": 1.1, "500 K": 1.17, "600 K": 1.21}}, "dielectric_response": {"method": "Perturbation theory in r²SCAN+rVV10 by our DFT code, on a shifted 2×2×2 mesh, with the ions' part from the harmonic modes at Γ. One soft mode can dominate that part in a cell.", "known_error": "These weren't themselves checked against measurements. In 356 oxide cells both constants were a median 2% above those of a method in VASP, whose static constant erred by about 25% against measured oxides. That one was 1.6 to 1.8 times too high for five of nine films with much La or Zr, and only 0.4 to 0.6 of the four highest measured constants, those of Nb₂O₅, SrTa₂O₆, LaLuO₃ and a bismuth borate.", "electronic_dielectric_constant": 3.29, "static_dielectric_constant": 9.59, "mean_born_charges_e": {"Al": 2.71, "Hf": 4.56, "N": -2.22, "O": -2.04}}, "run_times": ["r²SCAN+rVV10 relaxation, perturbation theory with a field and Allen–Feldman sums in our DFT code (96 atoms): 380 s on 16 vCPUs (AMD EPYC)."]}